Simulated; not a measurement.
{"series": "Nb through openings in monolayer 1H-MoSe₂", "what_changes": "the opening", "about": "These values are gathered from the members' own records, and the series may have further members that aren't given here. A pair of members is compared in the methods that have both. The methods disagree on it if two put it in opposite orders, each by more than any stated margin, and it's otherwise too close to tell if one is within that margin. Signs are counted likewise. A percentage is null where the mean size is within the margin. Agreement between methods doesn't show that they're right.", "quantities": [{"quantity": "the barrier for one neutral atom to pass through, from where it lands on the upper face (0 where it falls into the opening; a low one can hide a deep trap, as it leaves out the energy to get away), in eV", "methods_and_checks": ["Plane-wave PAW DFT in our DFT code, on a neutral, free-standing sheet. r²SCAN+rVV10 (in TaS₂ and NbS₂, rev-vdW-DF2) relaxed the minima and paths, which the learned potential PET-MAD-S 1.6 proposed, and the other functionals are single points at its structures. The barriers are unchecked, as we found no measured one for a metal's passage through a known opening. Against related measurements, mostly on supported sheets or bulk crystals, r²SCAN+rVV10 missed two of our marks. Taking a top under the free atom's energy plus 0.3 eV as passable, it gave 4 of 5 reported outcomes (3 of them inferred with DFT's help), but not the only one that was blocked, Au at bilayer silica. For K on graphene it gave a binding 46% (0.46 eV) stronger, and a height just over 7% lower, than those on graphite, against marks of 25% and 7%. It met our marks on 6 bond lengths in graphene's holes (1.2% off on average; 4 are EXAFS fits of N-doped carbon powders) and on adatoms' sites and magnetism (5 of 6 right, but not Co's site). The search can miss a lower path or minimum. A second one, with other random starts and twice the effort, moved 5 of 58 random cases' barriers by over 0.1 eV: one down by 0.4 eV (53%), and four up by 8 to 14%. Another learned potential led DFT to a barrier over 0.1 eV lower in 2 of 27 (by 4 to 5%), and to such a deeper minimum in 1 of 28 (by 7% of its binding). Cells about twice as large moved 10 barriers by 0.05 eV on average (1.5% of their mean, but 45% of the smallest), and their binding energies by up to 7%, though the cases that depend most on the k-mesh weren't among them. In 4 cases VASP, on the same structures, differed by up to 0.02 eV in the barrier (at most 8%) and up to 0.13 eV in the binding energy (29% of that one)."], "members": [{"member": "O in place of one Se of the upper face", "note": "A trap lies on the path, out of which the atom has to climb about 2.1 eV in r²SCAN+rVV10, more than the barrier from above. On the way from below the atom meets a trap, out of which it has to climb about 1.6 eV in r²SCAN+rVV10, more than the barrier from that side. The highest hop stays outside the sheet, on one face, so the crossing itself is easier than the barrier. In r²SCAN+rVV10 the cell's moment is 3 μB at the upper landing and 1 at the top, so the barrier assumes that the spin changes freely on the way.", "r²SCAN+rVV10": 1.17, "HSE06+rVV10": 1.24, "rev-vdW-DF2": 0.96, "RPBE": 0.85}, {"member": "no defect", "note": "A trap lies on the path, out of which the atom has to climb about 2.5 eV in r²SCAN+rVV10, more than the barrier from above. In r²SCAN+rVV10 the cell's moment is 5 μB at the upper landing and 1 at the top, so the barrier assumes that the spin changes freely on the way.", "r²SCAN+rVV10": 0.69, "HSE06+rVV10": 0.72, "rev-vdW-DF2": 0.36, "RPBE": 0.56}, {"member": "one Mo vacancy", "note": "From above the atom relaxes as far as it does from below, so no barrier was found on the way in. What holds it back is the depth of its minimum. Another drop stopped further out, at a height of 2.3 Å and 7.5 eV higher in r²SCAN+rVV10, and the hop in from there wasn't climbed. In r²SCAN+rVV10 the opening holds the atom 11.1 eV more tightly than the perfect sheet does, so getting away costs more than passing.", "r²SCAN+rVV10": 0.0}, {"member": "one Se vacancy in the upper face", "note": "On the way from below the atom meets a trap, out of which it has to climb about 2.2 eV in r²SCAN+rVV10, more than the barrier from that side. The highest hop stays outside the sheet, on one face, so the crossing itself is easier than the barrier. In r²SCAN+rVV10 the cell's moment is 1 μB at the upper landing and 5 at the top, so the barrier assumes that the spin changes freely on the way.", "r²SCAN+rVV10": 3.68, "HSE06+rVV10": 3.74, "rev-vdW-DF2": 3.9, "RPBE": 3.64}, {"member": "two Se vacancies, one in each face and as close as they can be", "note": "In r²SCAN+rVV10 the opening holds the atom 3.3 eV more tightly than the perfect sheet does, so getting away costs more than passing.", "r²SCAN+rVV10": 2.27, "HSE06+rVV10": 2.03, "rev-vdW-DF2": 2.22, "RPBE": 2.33}, {"member": "a vacancy of one Mo and three of its Se neighbours (cut from the upper face)", "note": "In r²SCAN+rVV10 the opening holds the atom 5.8 eV more tightly than the perfect sheet does, so getting away costs more than passing.", "r²SCAN+rVV10": 0.12, "HSE06+rVV10": 0.2, "rev-vdW-DF2": 0.06, "RPBE": 0.01}, {"member": "two neighbouring empty Se columns", "note": "A trap lies on the path, out of which the atom has to climb about 0.9 eV in r²SCAN+rVV10, more than the barrier from above. In r²SCAN+rVV10 the opening holds the atom 4.3 eV more tightly than the perfect sheet does, so getting away costs more than passing.", "r²SCAN+rVV10": 0.56, "HSE06+rVV10": 0.52, "rev-vdW-DF2": 0.47, "RPBE": 0.62}]}, {"quantity": "the atom's binding energy in the deepest minimum that was found at the opening with the sheet's atoms in their places, from the free atom (positive where it binds), in eV", "methods_and_checks": ["Plane-wave PAW DFT in our DFT code, on a neutral, free-standing sheet. r²SCAN+rVV10 (in TaS₂ and NbS₂, rev-vdW-DF2) relaxed the minima and paths, which the learned potential PET-MAD-S 1.6 proposed, and the other functionals are single points at its structures. The barriers are unchecked, as we found no measured one for a metal's passage through a known opening. Against related measurements, mostly on supported sheets or bulk crystals, r²SCAN+rVV10 missed two of our marks. Taking a top under the free atom's energy plus 0.3 eV as passable, it gave 4 of 5 reported outcomes (3 of them inferred with DFT's help), but not the only one that was blocked, Au at bilayer silica. For K on graphene it gave a binding 46% (0.46 eV) stronger, and a height just over 7% lower, than those on graphite, against marks of 25% and 7%. It met our marks on 6 bond lengths in graphene's holes (1.2% off on average; 4 are EXAFS fits of N-doped carbon powders) and on adatoms' sites and magnetism (5 of 6 right, but not Co's site). The search can miss a lower path or minimum. A second one, with other random starts and twice the effort, moved 5 of 58 random cases' barriers by over 0.1 eV: one down by 0.4 eV (53%), and four up by 8 to 14%. Another learned potential led DFT to a barrier over 0.1 eV lower in 2 of 27 (by 4 to 5%), and to such a deeper minimum in 1 of 28 (by 7% of its binding). Cells about twice as large moved 10 barriers by 0.05 eV on average (1.5% of their mean, but 45% of the smallest), and their binding energies by up to 7%, though the cases that depend most on the k-mesh weren't among them. In 4 cases VASP, on the same structures, differed by up to 0.02 eV in the barrier (at most 8%) and up to 0.13 eV in the binding energy (29% of that one)."], "members": [{"member": "O in place of one Se of the upper face", "note": "In r²SCAN+rVV10 a minimum with an atom of the sheet out of its place lies 0.2 eV deeper. In its deepest minimum the guest has taken the site of one Mo, which it has pushed 2.0 Å away. That minimum still counts, as that atom keeps at least half of its bonds.", "r²SCAN+rVV10": 3.73, "HSE06+rVV10": 4.06, "rev-vdW-DF2": 4.22, "RPBE": 3.19}, {"member": "no defect", "note": "In r²SCAN+rVV10 a minimum with an atom of the sheet out of its place lies 0.75 eV deeper. In its deepest minimum the guest has taken the site of one Mo, which it has pushed 2.1 Å away. That minimum still counts, as that atom keeps at least half of its bonds.", "r²SCAN+rVV10": 3.22, "HSE06+rVV10": 3.47, "rev-vdW-DF2": 3.78, "RPBE": 2.8}, {"member": "one Mo vacancy", "r²SCAN+rVV10": 13.33, "HSE06+rVV10": 13.92, "rev-vdW-DF2": 13.53, "RPBE": 12.41}, {"member": "one Se vacancy in the upper face", "r²SCAN+rVV10": 5.56, "HSE06+rVV10": 5.82, "rev-vdW-DF2": 5.94, "RPBE": 4.89}, {"member": "two Se vacancies, one in each face and as close as they can be", "r²SCAN+rVV10": 5.53, "HSE06+rVV10": 5.92, "rev-vdW-DF2": 5.97, "RPBE": 4.9}, {"member": "a vacancy of one Mo and three of its Se neighbours (cut from the upper face)", "r²SCAN+rVV10": 8.02, "HSE06+rVV10": 8.06, "rev-vdW-DF2": 8.52, "RPBE": 7.65}, {"member": "two neighbouring empty Se columns", "note": "In its deepest minimum the guest has taken the site of one Mo, which it has pushed 1.9 Å away. That minimum still counts, as that atom keeps at least half of its bonds.", "r²SCAN+rVV10": 6.52, "HSE06+rVV10": 6.8, "rev-vdW-DF2": 6.98, "RPBE": 5.86}]}]}